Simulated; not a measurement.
{"formula": "CaMnO2", "space_group": "P2_1/m", "property": "Bader charges", "method": {"name": "r²SCAN+U (U = 1.7 eV on Mn), with Bader's analysis of the density", "program": "our DFT code", "known_error": "In our tests on over 100 crystals, our DFT code's and VASP's mean charges of an element differed by 0.01 e in the median, and by about 0.3 e at most, in perchlorates, where our DFT code's match a calculation with all the electrons."}, "notes": ["A Bader charge is not an oxidation state: in a salt it's usually smaller, and in an alloy it also counts how the atoms share the space.", "Our own script averages the atoms' charges, and gives any maximum of the density on a bond between two like atoms of a non-metal or metalloid to those atoms.", "The remaining notes are on the crystal's structure and ground state.", "In our tests on oxides of divalent Mn or Ni, the gap in r²SCAN with a U was mostly too narrow, by up to 1.8 eV.", "r²SCAN+U can choose the wrong magnetic order, or give one to a crystal that really has none."], "caution": "The crystal's structure or ground state is in some doubt; see the notes after the results.", "values": {"mean_charges_e": {"Ca": 1.51, "Mn": 1.47, "O": -1.49}, "mean_basin_volumes_Å3": {"Ca": 11.0, "Mn": 10.3, "O": 13.9}}, "structure": {"cell": {"a": 7.972, "b": 3.284, "c": 8.003, "beta": 109.94}, "sites": [["Ca", "2e", 0.0648, 0.25, 0.1868], ["Ca", "2e", 0.8017, 0.25, 0.4297], ["Mn", "2e", 0.3197, 0.25, 0.9443], ["Mn", "2e", 0.5633, 0.25, 0.6886], ["O", "2e", 0.0678, 0.25, 0.6932], ["O", "2e", 0.3255, 0.25, 0.4388], ["O", "2e", 0.5536, 0.25, 0.1794], ["O", "2e", 0.8005, 0.25, 0.936]], "relaxed_in": "r²SCAN+U (U = 1.7 eV on Mn)", "starting_structure": "a calculated one from the Materials Project"}, "ground_state": {"method": "r²SCAN+U", "program": "our DFT code", "energy_above_hull_meV_per_atom": 23, "magnetic_order": "antiferromagnetic"}, "notes_on_the_results": {"notes": ["The remaining notes are on the crystal's structure and ground state.", "In its magnetic order, a distortion shifts atoms by up to 0.03 Å, which is averaged out in the structure that is given."]}, "run_times": {"this_property": ["Our DFT code, r²SCAN+U single point with Bader charges (32 atoms, 90 k-points, spin-polarised): 42 s on 16 vCPUs (AMD EPYC)."]}}